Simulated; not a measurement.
{"formula": "Co2AlSi2", "space_group": "P-3m1", "property": "phonon-limited electrical resistivity", "method": {"name": "Harmonic phonons and their coupling to the electrons by linear response in r²SCAN, without spin–orbit coupling, and then the Boltzmann equation, whose result our own script scales to the converged plasma energy", "program": "dft", "known_error": "In our tests it gave 0.35 to 1.6 times the measured resistivities of 37 compounds, and typically 0.85 times."}, "notes": ["The mesh of phonons stands for a supercell 11 Å wide. The electrons' smearing of 0.4 eV, with which the phonons were calculated, can hide a weak charge-density wave. For the sums over the Fermi surface, the phonons and their coupling were interpolated onto a much denser mesh.", "The resistivity that is given without an axis is the inverse of the conductivity's mean over directions, the mean free path is a mean too, and the plasma energy a root mean square.", "The wire is a square one along the best of three directions at right angles, whose walls scatter every electron diffusely. Wires in other directions may differ: in our two tests on cubic metals, they gave up to 7% more in NiAl, and about twice as much in ReO₃.", "In our tests on 20 superconductors, λ in r²SCAN was typically 1.5 times the value inferred from experiment.", "The remaining notes are on the crystal's structure and ground state.", "A real form can lie above another if it is made at high pressure or temperature. DFT can also misrank two forms, as r²SCAN puts rutile above anatase, and hcp Co above bcc.", "r²SCAN puts the magnetic metals Cr, Fe and Co too low in energy beside many of their compounds, so one that has been made can seem unstable, most of all where that element is among its competing phases."], "caution": "Some of these results are doubtful; see the notes after them.", "structure": {"cell": {"a": 3.894, "c": 4.583}, "sites": [["Co", "2d", "1/3", "2/3", 0.1618], ["Al", "1a", 0, 0, 0], ["Si", "2d", "1/3", "2/3", 0.6519]], "relaxed_in": "r²SCAN", "starting_structure": "a calculated one from the Materials Project"}, "values": {"resistivity_300K_microohm_cm": 8.4, "resistivity_by_axis_300K_microohm_cm": {"a": 7.6, "c": 11}, "resistivity_rise_300K_percent_per_K": 0.42, "resistivity_77K_microohm_cm": 0.58, "resistivity_of_8nm_wire_along_best_of_three_axes_300K_microohm_cm": 22, "current_weighted_mean_free_path_300K_nm": 18, "drude_lifetime_300K_fs": 28, "electronic_thermal_conductivity_by_wiedemann_franz_300K_W_per_m_K": 87, "plasma_energy_eV": 4.5, "plasma_energy_by_axis_eV": {"a": 4.8, "c": 3.8}, "root_mean_square_fermi_speed_1e6_m_per_s": 0.58, "states_of_both_spins_at_fermi_level_per_eV_per_atom": 0.28, "electron_phonon_coupling_lambda": 0.16, "transport_electron_phonon_coupling": 0.17, "phonon_energy_below_which_half_of_the_transport_coupling_lies_meV": 32, "phonon_energy_below_which_half_of_the_resistivity_at_77K_lies_meV": 25}, "ground_state": {"method": "r²SCAN", "program": "dft", "energy_above_hull_meV_per_atom": 31, "magnetic_order": "none"}, "notes_on_the_results": {"notes": ["In μΩ cm, the resistivity is 1207 times the transport coupling, λ_tr, over the square of the plasma energy in eV, times 0.87 for how fully 300 K excites the phonons, and times 0.96 for the rest: the current favours the states that scatter least, and the bands change within kT of the Fermi level. The rise with temperature and the value at 77 K are by Ziman's formula, which at 77 K lay 10 to 80% above the full Boltzmann equation in our tests.", "The mean free path isn't scaled to the converged plasma energy, and its convergence with the mesh for the Fermi surface wasn't checked. With an eighth of the points on the mesh for the Fermi surface, the resistivity comes out within 1%, and the wire's differs by 2%. The full mesh's density of states is within 3% of the converged one. The phonons' own mesh wasn't refined. At q = (0.5, 0, 0) and q = (0.5, 0, 0.5) in the reciprocal axes of the cell that is given, where a distortion would double the primitive cell, the phonons are merely interpolated, so an instability there could be missed.", "The remaining notes are on the crystal's structure and ground state.", "The crystal lies 31 meV per atom above another structure of this formula, one from our own calculations in space group P3m1."]}, "run_times": {"this_property": ["r²SCAN single point, 2 runs (5 atoms): 5 s (144 k-points) and 12 s (1,859 k-points) on 4 vCPUs (AMD EPYC).", "r²SCAN relaxation (5 atoms, 800 k-points, 4 steps): 12 s on 4 vCPUs (AMD EPYC).", "r²SCAN DFPT electron–phonon coupling with its ground state, Boltzmann resistivity and Eliashberg equations (5 atoms, 486 k-points, 18-point q-mesh, 9,216-point fine k- and q-mesh): 15 min on 16 vCPUs (AMD EPYC).", "Together these used 4.0 vCPU-hours."]}}